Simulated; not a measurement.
{"formula": "Cs2RbZnF6", "space_group": "Fm-3m", "property": "magnetic ordering temperature, exchange couplings and magnons", "method": {"name": "r²SCAN linear response, with a classical Monte Carlo", "program": "The DFT code and UppASD 6.0.2"}, "notes": ["These values belong to the calculated collinear order, which may well not be the real one, and another order would have others.", "The spins are turned slightly, with all the electrons free to relax, and the energy is mapped on E = −Σ J e·e over pairs of unit vectors, so a positive J favours parallel spins.", "The Curie–Weiss temperature is much rougher than an ordering temperature, and can have the wrong sign where couplings compete.", "A coupling's neighbours are the number of such pairs that an atom of its first site has, on average.", "The remaining notes are on the crystal's structure and ground state.", "Without a U, r²SCAN can turn an insulating oxide or halide with moments into a metal.", "r²SCAN can give a metal moments that are too large, or that the real one lacks, and can choose the wrong order."], "caution": "Some of these results are doubtful; see the notes after them.", "values": {"curie_temperature_K": 64, "mean_field_temperature_K": 86, "curie_weiss_temperature_K": 86, "model_keeps_the_order": true, "magnon_bandwidth_meV": 92, "spin_wave_stiffness_meV_Å2": 589, "exchange_stiffness_pJ_per_m": 1.2, "mean_spins_with_what_they_induce_μB": {"Zn": 1.0}, "chief_couplings": [{"pair": "Zn–Zn", "distance_Å": 6.48, "neighbours": 12, "J_meV": 0.03}, {"pair": "Zn–Zn", "distance_Å": 9.17, "neighbours": 6, "J_meV": 3.79}, {"pair": "Zn–Zn", "distance_Å": 12.96, "neighbours": 12, "J_meV": -0.08}]}, "structure": {"cell": {"a": 9.166}, "sites": [["Cs", "8c", 0.25, 0.25, 0.25], ["Rb", "4a", 0, 0, 0], ["Zn", "4b", 0.5, 0.5, 0.5], ["F", "24e", 0.2879, 0, 0]], "relaxed_in": "r²SCAN", "starting_structure": "a calculated one from the Alexandria database"}, "ground_state": {"method": "r²SCAN", "program": "dft", "energy_above_hull_meV_per_atom": 0, "magnetic_order": "ferromagnetic", "kind_of_order_is_decided_in_this_method": false}, "notes_on_the_results": {"notes": ["No d or f shell in it has a moment of over 0.25 μB, so the model takes the atoms with the largest moments for its spins. Such moments needn't act as rigid spins, so its temperatures may be far off.", "An oxide or a halide without a gap is often a false metal, whose couplings can be far from the real crystal's.", "In this calculation it is a metal. The moment on F (0.12 μB) counts as induced, and not as a spin. Induced moments are by Hirshfeld's partitioning.", "All of one atom's couplings add up to: Zn +22.1 meV. The model fades them out between 12 and 24 Å, and each sum is of the faded ones, though the chief couplings are given whole.", "In the model this order is stable against every small turn, so no spiral, canting or other order lies lower.", "Moments this small change their size as they turn, which the model leaves out, so the temperatures may be wrong by a factor of two or more.", "The magnons are from linear spin-wave theory without anisotropy. The higher magnons would be broadened by the electrons' spin flips. The model holds these small moments at a fixed size, so its magnons may be far off.", "The response is on a k-mesh of 512 points, with a smearing of 0.1 eV.", "A metal's distant couplings converge slowly. In our test on 142 metals of up to 16 atoms, by the force theorem, a k-mesh 1.5 times as fine, with the couplings faded out by 36 Å, changed the mean-field temperature by a median 1%. It changed those stiffnesses and magnon speeds that we would give as values by a median 3%, and one in ten by over 14%, and it reversed the order's stability against small turns in 9 of the metals.", "The remaining notes are on the crystal's structure and ground state.", "The magnetic order is undecided, since the lowest states are too close to rank with confidence.", "The Zn ions lie on a symmetry axis and, by a rough count from the net moment, may have their d level partly filled. Uniform strains that split it led to no clearly lower state, but no run started from a Jahn–Teller distortion that alternates from ion to ion. So r²SCAN could have missed a gap that needs such a distortion, or an order of the orbitals or charges."]}, "run_times": {"this_property": ["r²SCAN single point (10 atoms, 5×5×5 k-mesh, spin-polarised, light settings): 8 s on 4 vCPUs (Intel Xeon).", "r²SCAN single point with exchange couplings (10 atoms, 8×8×8 k-mesh, spin-polarised): 4.5 min on 4 vCPUs (Intel Xeon).", "UppASD, classical Heisenberg Monte Carlo temperature scan with the model's ground state and spin waves (1 spin and 160 couplings per cell, supercells of some thousands of spins): 3.2 min on 2 vCPUs (AMD EPYC).", "Together these used 25 vCPU-minutes."]}}